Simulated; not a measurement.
{"formula": "CdBeTe2", "space_group": "Pna2_1", "property": "spin–orbit splittings at the band edges", "method": {"name": "r²SCAN with spin–orbit coupling", "program": "dft", "known_error": "In our tests on 11 semiconductors with no atom heavier than tellurium, r²SCAN's split-off energies were typically 5% under the measured ones (in Carrier and Wei, arXiv:cond-mat/0403409), while its gaps are usually too narrow, and its spin splittings have had only one test against measurement (Sakano et al., arXiv:1205.3005)."}, "notes": ["The bands, and so the gap, were made self-consistent with spin–orbit coupling, with no atom moved.", "The remaining notes are on the crystal's structure and ground state.", "The gap in r²SCAN+rVV10 is typically 20 to 30% too narrow, by our tests.", "With spin–orbit coupling a gap in r²SCAN+rVV10 is usually too narrow, so it needn't be nearer the real one than the gap without."], "values": {"r²SCAN_gap_without_the_coupling_eV": 2.34, "r²SCAN_gap_with_the_coupling_eV": 2.05, "valence_top_at": "Γ", "conduction_bottom_at": "Γ", "valence_spin_splitting_meV": 0, "valence_spin_splitting_coefficient_α_eV_Å": "under 0.05", "conduction_spin_splitting_meV": 0, "conduction_spin_splitting_coefficient_α_eV_Å": 0.07}, "structure": {"cell": {"a": 7.326, "b": 8.611, "c": 7.044}, "sites": [["Cd", "4a", 0.0871, 0.1232, 0], ["Be", "4a", 0.0735, 0.6261, 0.0023], ["Te", "4a", 0.0592, 0.6021, 0.6542], ["Te", "4a", 0.1062, 0.1479, 0.602]], "relaxed_in": "r²SCAN+rVV10", "starting_structure": "a calculated one from the Alexandria database"}, "ground_state": {"method": "r²SCAN+rVV10", "program": "dft", "energy_above_hull_meV_per_atom": 18, "magnetic_order": "none"}, "notes_on_the_results": {"notes": ["Without the coupling, the valence edge at Γ has three levels within 148 meV. With it, the second pair of levels there lies 91 meV lower than the first, and the third 876 meV lower. The closest fit to one threefold level has a split-off energy of 823 meV. That doesn't count as a value, since without the coupling another level lies 747 meV lower, and the coupling here may be strong enough to mingle the two.", "Without the coupling, the conduction edge at Γ has three levels within 62 meV. With it, the second pair of levels there lies 38 meV higher than the first, and the third 91 meV higher. The closest fit to one threefold level has a split-off energy of 49 meV. That doesn't count as a value, since unrelated levels can fit so small an energy by chance.", "Spins at the valence edge: the band's two branches lie within 1 meV of each other. Near Γ they have no splitting that is linear in k, or one with a coefficient under 0.05 eV Å. The fit gives about 0.017, which is too small to be resolved here.", "Spins at the conduction edge: the band's two branches lie within 1 meV of each other. Near Γ they part by 2αk, with a linear coefficient α of 0.07 eV Å along [1 0 0], under 0.05 along [0 1 0], and next to nothing at right angles to both. The spins circle round the point at right angles to k, in Rashba's pattern. Their component along any one axis makes up at most 52% of their squared length, with each direction of k weighted by its splitting squared. Rashba's pattern makes up 100% of the spins' squared length, with the same weights."]}, "run_times": {"this_property": ["r²SCAN single point, 2 runs (16 atoms): 17 s (24 k-points) and 41 s (96 k-points) on 4 vCPUs (AMD EPYC).", "r²SCAN single point with band energies (16 atoms, 24 k-points, bands at 54 k-points): 22 s on 16 vCPUs (AMD EPYC).", "r²SCAN single point with band energies (16 atoms, 24 k-points, bands at 12 k-points): 27 s on 4 vCPUs (AMD EPYC).", "r²SCAN+SOC single point with band energies (16 atoms, 24 k-points, with a search for the band edges over many further k-points): 2.5 min on 16 vCPUs (AMD EPYC).", "Together these used 52 vCPU-minutes."]}}